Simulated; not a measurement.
{"formula": "La10Se19", "space_group": "P4_2/n", "property": "band gap", "method": {"name": "HSE06, without phonons or spin–orbit coupling, but for the values that name the coupling", "program": "dft", "known_error": "In our tests on 150 semiconductors to which it gave 1 to 4 eV, HSE06 missed the measured gap by 0.3 eV on average, and was up to about 1 eV too narrow in ionic ones."}, "notes": ["HSE06's band edges were sought on its k-mesh, at points where the ground state's bands lie at or near their edges, and where its own levels pointed to a narrower gap. So a place that symmetry doesn't fix is usually taken from those bands, and is only rough.", "Coordinates of k are in the reciprocal axes of the conventional cell."], "structure": {"origin_choice": 2, "cell": {"a": 9.462, "c": 17.107}, "sites": [["La", "4e", 0.75, 0.25, 0.1153], ["La", "8g", 0.043, 0.1528, 0.3795], ["La", "8g", 0.0543, 0.1482, 0.8964], ["Se", "2a", 0.25, 0.25, 0.25], ["Se", "4e", 0.75, 0.25, 0.4341], ["Se", "8g", 0.028, 0.6786, 0.2504], ["Se", "8g", 0.0486, 0.1522, 0.0736], ["Se", "8g", 0.0525, 0.1488, 0.5631], ["Se", "8g", 0.0708, 0.6145, 0.7492]], "relaxed_in": "r²SCAN+rVV10", "starting_structure": "a calculated one from the Materials Project"}, "values": {"band_gap_eV": 1.05, "gap_type": "indirect", "valence_top_at": "near k = (0.2, 0.07, 0.33)", "conduction_bottom_at": "Γ", "least_direct_gap_eV": 1.17, "least_direct_gap_at": "near k = (0.08, 0.03, 0)", "band_gap_with_spin_orbit_eV": 1.04}, "ground_state": {"method": "r²SCAN+rVV10", "program": "dft", "energy_above_hull_meV_per_atom": 0, "band_gap_eV": 0.79, "magnetic_order": "none"}, "notes_on_the_results": {"notes": ["At their nearest, the two edges' k-points lie 0.19 Å⁻¹ apart.", "The gap with spin–orbit coupling is HSE06's, less the 0.01 eV that the coupling takes from the gap in r²SCAN on this structure."]}, "run_times": {"this_property": ["HSE06 single point with band energies (58 atoms, 4 k-points, bands at 2 k-points): 69 s on 32 vCPUs (AMD EPYC).", "r²SCAN single point, 2 runs (58 atoms): 16 s (8 k-points) and 30 s (36 k-points) on 16 vCPUs (AMD EPYC).", "r²SCAN single point with band energies, 5 runs (58 atoms, 18 k-points): from 40 s (bands at 10 k-points) to 71 s (bands at 25 k-points) on 16 vCPUs, summing to 4.7 min.", "r²SCAN+SOC single point with band energies (58 atoms, 18 k-points, with a search for the band edges over many further k-points): 4.1 min on 16 vCPUs (AMD EPYC).", "Together these used 3.2 vCPU-hours.", "Of these, the runs added for a study of the band edges with spin–orbit coupling (methods run: r²SCAN, r²SCAN+SOC) used 2.6 vCPU-hours.", "A calculation may also rest on runs that weren't added for it."]}}